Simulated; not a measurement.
{"material": "amorphous Si₅₄Al₂₈Ge₁₈ oxide", "nominal_atomic_percent": {"Al": 9.79, "Ge": 6.29, "O": 65.03, "Si": 18.88}, "how_its_cells_were_made": "The learned potential PET-MAD-S 1.6 cooled 6 melts of about 101 atoms (starting temperature 3900 to 4500 K) at 86 to 99 K/ps, with its pressure corrected to DFT's, to 45% of their starting temperature, and then to 300 K in a few ps. VASP, in r²SCAN+rVV10 without spin, then relaxed each glass's atoms and volume at 0 K. Springs kept the hot anions from pairing. So fast a quench leaves more disorder than a real glass has, and the composition may really crystallise or unmix.", "cells": 6, "density": {"method": "The volume that VASP's r²SCAN+rVV10 gave after the learned potential's quench.", "known_error": "It was 4% from the measured density (root mean square) in 45 oxide glasses and dense films.", "g_per_cm3": 2.69}, "thermal_conductivity": {"method": "Calculated by the harmonic theory of Allen and Feldman, in r²SCAN+rVV10 without spin, by our plane-wave PAW DFT code. That relaxed each cell's atoms again at its volume, to 0.003 eV/Å, and found its force constants by perturbation theory, at 500 eV and Γ. They were interpolated to 4×4×4 wavevectors, with the long-ranged forces of the Born charges. A mode's diffusivity sums its couplings to the others by the heat flux, and we gave that sum's delta function a Gaussian's standard deviation of 1.4 meV, which is four spacings of the lower half of the modes. The modes have Bose–Einstein statistics, and the structure is frozen at every temperature. Anharmonicity, the long free paths of sound waves, any electrons' heat and a film's interfaces are left out.", "known_error": "It usually reads low, and it failed its check on films. For about 55 bulk oxide glasses at room temperature, it gave a median 0.8 of the measured value, and 0.65 to 1.1 for eight in ten. About a quarter of those were measured as diffusivities, which we multiplied by our own heat capacities. For 19 oxide and nitride films the median was 0.8 too, but that range was 0.5 to 1.6, and it predicted the changes between one laboratory's films no better than assuming none. In–Zn and In–Ga–Zn oxides read 0.45 to 0.75, and no oxide of Hf or Zr could be checked. Other temperatures are nearly unchecked, and the cold values can be much lower still, as Si₃N₄'s was at 100 K.", "numerical_tests": "In tests on three to fourteen oxide cells each, other k-points, a higher cutoff or HSE06 moved the value at 300 K by under 2%. Twice the atoms moved Al₂O₃'s by 2%, and SiO₂'s by −1 ± 8%. VASP's force constants, with our own sum, agreed within 3% in two cells.", "at_300_k_w_per_m_k": 0.832, "its_standard_error_over_the_cells": 0.02, "by_cell_at_300_k_w_per_m_k": {"1": 0.864, "2": 0.863, "3": 0.782, "4": 0.886, "5": 0.846, "6": 0.754}, "thermal_diffusivity_at_300_k_mm2_per_s": 0.454, "by_temperature_w_per_m_k": {"100 K": 0.433, "150 K": 0.591, "200 K": 0.699, "250 K": 0.775, "300 K": 0.832, "400 K": 0.91, "500 K": 0.959, "600 K": 0.99}}, "minimum_thermal_conductivity": {"method": "Cahill and Pohl's formula, for comparison, with the speeds of sound from Voigt's averages of VASP's r²SCAN+rVV10 elastic constants. For those a learned potential proposed how the ions follow a strain.", "known_error": "For about 75 oxides and nitrides, the value at 300 K was a median 1.0 times the measured one, and 0.7 to 1.6 for eight in ten. Such cells' Young's moduli average about a fifth under the measured ones, so the speeds are probably a tenth low.", "longitudinal_and_transverse_speeds_km_per_s": [5.6, 3.25], "at_300_k_w_per_m_k": 1.0, "at_high_temperature_w_per_m_k": 1.2}, "thermodynamics": {"method": "Our harmonic sums over the same r²SCAN+rVV10 modes of our DFT code, at constant volume.", "known_error": "They weren't checked against measurements. They leave out anharmonicity, expansion, the glass transition and the configurational entropy.", "heat_capacity_j_per_g_k": {"100 K": 0.252, "150 K": 0.391, "200 K": 0.507, "250 K": 0.602, "300 K": 0.681, "400 K": 0.799, "500 K": 0.877, "600 K": 0.929}, "vibrational_entropy_at_300_k_j_per_k_and_mole_of_atoms": 15.2, "zero_point_energy_mev_per_atom": 96.3}, "vibrations": {"method": "Our sums over the same harmonic r²SCAN+rVV10 modes and Allen–Feldman diffusivities of our DFT code, with the cells pooled. A participation ratio is 1 where all atoms share a mode's energy equally.", "known_error": "They weren't checked against measurements. In four cells of various glasses, VASP's wavenumbers agreed within about 5 cm⁻¹ (root mean square). So small a cell describes the lowest band poorly, and overstates a localised mode's participation ratio.", "columns": ["per cent of the modes", "their mean diffusivity in mm²/s", "per cent of the conductivity at 300 K", "their mean participation ratio at Γ", "per cent of the infrared intensity at Γ, by the Born charges of every cell"], "by_wavenumber_per_cm": {"0 to 100": [6.5, 0.832, 18.9, 0.43, 0.1], "100 to 200": [12.7, 0.685, 29.4, 0.47, 0.9], "200 to 300": [13.8, 0.503, 21.8, 0.45, 3.4], "300 to 400": [12.8, 0.358, 12.9, 0.44, 5.5], "400 to 500": [10.4, 0.259, 6.6, 0.4, 8.5], "500 to 600": [6.7, 0.247, 3.4, 0.31, 5.3], "600 to 700": [7.2, 0.231, 2.8, 0.29, 6.9], "700 to 800": [7.0, 0.201, 1.9, 0.25, 8.0], "800 to 900": [4.5, 0.105, 0.5, 0.12, 9.1], "900 to 1000": [4.9, 0.101, 0.4, 0.1, 16.7], "1000 to 1100": [7.0, 0.179, 0.7, 0.16, 20.5], "1100 to 1200": [5.4, 0.257, 0.6, 0.15, 13.3], "1200 to 1300": [0.9, 0.189, 0.1, 0.05, 1.7]}}, "dielectric_response": {"method": "Perturbation theory in r²SCAN+rVV10 by our DFT code, on a shifted 2×2×2 mesh, with the ions' part from the harmonic modes at Γ. One soft mode can dominate that part in a cell, so these are medians over every cell.", "known_error": "These weren't themselves checked against measurements. In 356 oxide cells both constants were a median 2% above those of a method in VASP, whose static constant erred by about 25% against measured oxides. That one was 1.6 to 1.8 times too high for five of nine films with much La or Zr, and only 0.4 to 0.6 of the four highest measured constants, those of Nb₂O₅, SrTa₂O₆, LaLuO₃ and a bismuth borate.", "electronic_dielectric_constant": 2.37, "static_dielectric_constant": 4.94, "mean_born_charges_e": {"Al": 2.68, "Ge": 3.22, "O": -1.65, "Si": 3.22}}, "run_times": ["r²SCAN+rVV10 relaxation, perturbation theory with a field and Allen–Feldman sums in our DFT code, 6 runs (100 to 103 atoms): 377 to 587 s each on 16 vCPUs (AMD EPYC)."]}